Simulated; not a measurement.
{"formula": "Sc4ZrPd5", "space_group": "P4/mmm", "property": "magnetic moments under pressure", "method": {"name": "r²SCAN, from cells of slightly less and more volume with the shape and atoms relaxed, at 0 K", "program": "dft", "known_error": "In our tests of r²SCAN on three strongly magnetic metals, the net moment's fall with pressure was within 12% of the measured one in two of them, but three times too small in YFe₂, and in 29 crystals whose d ln m/d ln V was 1 or more, another meta-GGA found no magnetic order in half, and typically differed by a factor of two in the rest."}, "caution": "Some of these results are doubtful; see the notes after them.", "values": {"log_moment_slope_with_log_volume": null, "hydrostatic_bulk_modulus_GPa": 125}, "structure": {"cell": {"a": 3.282, "c": 16.707}, "sites": [["Sc", "2g", 0, 0, 0.2035], ["Sc", "2g", 0, 0, 0.4013], ["Zr", "1a", 0, 0, 0], ["Pd", "1d", 0.5, 0.5, 0.5], ["Pd", "2h", 0.5, 0.5, 0.1075], ["Pd", "2h", 0.5, 0.5, 0.3032]], "relaxed_in": "r²SCAN", "starting_structure": "a calculated one from the Alexandria database"}, "ground_state": {"method": "r²SCAN", "program": "dft", "energy_above_hull_meV_per_atom": 23, "magnetic_order": "ferromagnetic", "kind_of_order_is_decided_in_this_method": false}, "notes_on_the_results": {"notes": ["With 2% less and more volume (steps of 0.02 in ln V), and the shape and atoms relaxed, in the same magnetic order, the pressure changes by +2.60 and −2.39 GPa, which is a bulk modulus of 125 GPa. Each 1% of volume changes a by 0.34% and c by 0.32%.", "The integral of the spin density's size, which is 0.07 μB per atom, changes by −3.95% when squeezed and by +1.84% when stretched. Those make no single slope, as where the spin state changes. The squeezed side alone gives a d ln m/d ln V of 1.97 and the stretched side 0.92, and neither counts as a result.", "The remaining notes are on the crystal's structure and ground state.", "The magnetic order is undecided, since the lowest states are too close to rank with confidence. DFT often gives a metal weak moments that the real one lacks, so this one's may not be real."]}, "run_times": {"this_property": ["r²SCAN relaxation in a fixed cell, 7 runs (10 atoms, 484 k-points, spin-polarised): from 16 s to 54 s (both of those: 3 steps) on 16 vCPUs, summing to 4.2 min."]}}